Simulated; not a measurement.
{"formula": "YNi2Al2", "space_group": "P4/nmm", "property": "plasma frequency and Fermi velocity", "method": {"name": "r²SCAN", "program": "The DFT code and BoltzTraP2 26.3.1", "known_error": "In our tests on 28 metals, its plasma frequencies missed the measured ones by 13% in the median and were mostly too high, most of all in the magnets Fe and FeSn, at 1.7 and 2.6 times the measured."}, "notes": ["BoltzTraP2 interpolated the bands from 312 irreducible k-points. The sums over the Fermi surface are at 300 K, without spin–orbit coupling. The plasma frequency is Drude's, unscreened. All electrons are taken to have one mean free path λ, which isn't calculated. Correlations that make electrons heavier are left out."], "caution": "The crystal's structure or ground state is in some doubt; see the notes after the results.", "structure": {"origin_choice": 2, "cell": {"a": 4.108, "c": 9.622}, "sites": [["Y", "2c", 0.25, 0.25, 0.2434], ["Ni", "2a", 0.75, 0.25, 0], ["Ni", "2c", 0.25, 0.25, 0.6329], ["Al", "2b", 0.75, 0.25, 0.5], ["Al", "2c", 0.25, 0.25, 0.8786]], "relaxed_in": "r²SCAN", "starting_structure": "a calculated one from the Alexandria database"}, "values": {"plasma_frequency_eV": 4.72, "rms_fermi_velocity_1e5_m_per_s": 4.31, "resistivity_times_mean_free_path_1e-16_ohm_m2": 10.1, "lowest_plasma_frequency_eV": 3.37, "highest_plasma_frequency_eV": 5.26, "resistivity_times_mean_free_path_along_best_axis_1e-16_ohm_m2": 7.93, "resistivity_times_mean_free_path_along_worst_axis_1e-16_ohm_m2": 22.4}, "ground_state": {"method": "r²SCAN", "program": "dft", "energy_above_hull_meV_per_atom": 56, "magnetic_order": "none"}, "notes_on_the_results": {"notes": ["The plasma frequency is 5.26 eV in the ab plane and 3.37 along c, with a root mean square of 4.72. On their own k-mesh, these sums have 0.74 states per eV and atom at the Fermi level.", "The resistivity times λ is 7.93 × 10⁻¹⁶ Ω m² in the ab plane and 22.4 along c, with a harmonic mean of 10.1.", "The remaining notes are on the crystal's structure and ground state.", "Another structure of this formula, one from OQMD in space group I4/mmm, lies 10 meV per atom below the crystal."]}, "run_times": {"this_property": ["r²SCAN single point with band energies (10 atoms, 256 k-points, bands at 56 k-points): 13 s on 4 vCPUs (AMD EPYC).", "r²SCAN single point with band energies, 4 runs (10 atoms, 256 k-points): from 9 s (bands at 135 k-points) to 14 s (bands at 320 k-points) on 16 vCPUs (AMD EPYC), summing to 42 s.", "BoltzTraP2, band interpolation and Boltzmann transport, 3 runs (10 atoms): from 5 s (10 bands, 135 irreducible k-points) to 6 s (9 bands, 56 irreducible k-points) on 4 vCPUs (Intel Xeon), summing to 16 s.", "Together these used 13 vCPU-minutes."]}}